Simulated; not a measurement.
{"formula": "LaAu2AlGe", "space_group": "P4/nmm", "property": "band gap", "method": {"name": "HSE06, without phonons or spin–orbit coupling", "program": "dft", "known_error": "In our tests HSE06 closed several narrow gaps, of up to 0.3 eV, and an optical one of 0.75 eV. A zero can also be false where the real crystal has a lower symmetry."}, "structure": {"origin_choice": 2, "cell": {"a": 4.397, "c": 10.762}, "sites": [["La", "2c", 0.25, 0.25, 0.2407], ["Au", "2a", 0.75, 0.25, 0], ["Au", "2c", 0.25, 0.25, 0.6257], ["Al", "2b", 0.75, 0.25, 0.5], ["Ge", "2c", 0.25, 0.25, 0.8616]], "relaxed_in": "r²SCAN", "starting_structure": "a calculated one from the Open Quantum Materials Database"}, "values": {"band_gap_eV": 0.0, "band_gap_with_spin_orbit_eV": null}, "ground_state": {"method": "r²SCAN", "program": "dft", "energy_above_hull_meV_per_atom": 0, "band_gap_eV": 0.0, "band_gap_with_spin_orbit_eV": 0.0, "magnetic_order": "none"}, "notes_on_the_results": {"notes": ["HSE06 with spin–orbit coupling wasn't run, since so plain a metal would have no gap with it either."]}, "run_times": {"this_property": ["HSE06 single point with band energies (10 atoms, 72 k-points, bands at 9 k-points): 30 s on 16 vCPUs (AMD EPYC)."]}}